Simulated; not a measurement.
{"formula": "Sb3TeSe6", "space_group": "P2_1/m", "property": "orbital make-up of the electronic states", "method": {"name": "r²SCAN+rVV10, with Löwdin's projections of the states", "program": "our DFT code", "known_error": "In our tests on 61 crystals, our DFT code and VASP agreed within 0.05 eV on a centre and 1 point on a share nine times in ten, but another choice of orbitals often changes a share by 10 to 60% of itself, and typically moves a centre by 0.1 eV, or by 0.3 for an early metal's d and 0.7 for a metal's p."}, "notes": ["Our DFT code projects the states on free atoms' orbitals, made orthogonal by Löwdin's method, and our own script averages over energy, so counts and shares are approximate.", "A shell's centre is the mean energy of the middle 80% of its filled states, over all its element's atoms, and its marks are the means around their 10% and 90% points. Its count includes its share of the bonds, so a formally empty shell has one too.", "Energies are from the Fermi level, and states are counted down to −17 eV. A shell may have gaps between its marks, so its centre is a mean and needn't be a level. Weight in a distant band can pull a mark far out, and the centre too.", "Densities of states are of both spins, and are converged to about 5%, except beside narrow peaks and in dips. Those at the Fermi level are averaged over about 0.1 eV, so beside a steep edge they take in its tail.", "The rest of the states lies in shells that aren't named, such as most elements' outer s, or in no orbital, as between the atoms.", "These states are calculated without spin–orbit coupling, which would split Sb 5p, Se 4p and Te 5p."], "values": {"filled_shells": {"Sb 5s": {"electrons_per_atom": 1.9, "centre_eV": -9.12, "lower_mark_eV": -13.2, "upper_mark_eV": -1.9}, "Sb 5p": {"electrons_per_atom": 2.5, "centre_eV": null, "lower_mark_eV": null, "upper_mark_eV": -2.5}, "Te 5s": {"electrons_per_atom": 1.9, "centre_eV": -12.48, "lower_mark_eV": -15.8, "upper_mark_eV": -6.4}, "Te 5p": {"electrons_per_atom": 3.5, "centre_eV": null, "lower_mark_eV": null, "upper_mark_eV": -1.4}, "Se 4p": {"electrons_per_atom": 4.4, "centre_eV": -3.44, "lower_mark_eV": -6.7, "upper_mark_eV": -1.5}}, "states_at_the_fermi_level_per_eV_per_atom": 0.085, "mean_states_per_eV_per_atom_in_ranges_from_the_fermi_level": {"−1.5 to 0 eV": 0.3, "−0.3 to 0 eV": 0.054, "0 to 0.3 eV": 0.2, "0 to 1.5 eV": 0.47}, "shares_at_the_fermi_level_percent": {"Se 4p": 33, "Te 5p": 31, "Sb 5p": 24, "Te 5s": 2, "Sb 5s": 1, "the rest": 9}, "states_at_the_fermi_level_per_eV_per_atom_of_its_element": {"Sb 5s": 0.003, "Sb 5p": 0.068, "Te 5s": 0.013, "Te 5p": 0.26, "Se 4p": 0.047}}, "structure": {"cell": {"a": 11.933, "b": 4.264, "c": 12.201, "beta": 108.36}, "sites": [["Sb", "2e", 0.0663, 0.25, 0.3446], ["Sb", "2e", 0.4232, 0.25, 0.8642], ["Sb", "2e", 0.6445, 0.25, 0.5611], ["Te", "2e", 0.8483, 0.25, 0.0389], ["Se", "2e", 0.0276, 0.25, 0.8758], ["Se", "2e", 0.2492, 0.25, 0.2729], ["Se", "2e", 0.403, 0.25, 0.0721], ["Se", "2e", 0.4296, 0.25, 0.6033], ["Se", "2e", 0.753, 0.25, 0.2009], ["Se", "2e", 0.8698, 0.25, 0.51]], "relaxed_in": "r²SCAN+rVV10", "starting_structure": "a calculated one from the Alexandria database"}, "ground_state": {"method": "r²SCAN+rVV10", "program": "our DFT code", "energy_above_hull_meV_per_atom": 80, "magnetic_order": "none"}, "notes_on_the_results": {"notes": ["Part of Sb 5p lies far down, among the s bands, which pull its lower mark down to −11.6 eV, and can pull its centre too, which comes out at −4.78 eV, so neither is given as a value.", "Part of Te 5p lies far down, among the s bands, which pull its lower mark down to −9.9 eV, and can pull its centre too, which comes out at −4.80 eV, so neither is given as a value.", "Within 1.5 eV of the Fermi level the density of states, per eV and atom and averaged over about 0.1 eV, is highest (0.68) at the upper end of that range. Within 1.5 eV of the Fermi level it is lowest (0.053) at −0.25 eV.", "The remaining notes are on the crystal's structure and ground state.", "Spin–orbit coupling takes the ground state's density of states at the Fermi level from 0.09 to 0.11 per eV per atom."]}, "run_times": {"this_property": ["Our DFT code, r²SCAN+rVV10 single point with density of states (20 atoms, 96 k-points, 576-point k-mesh for the density of states): 2.2 min on 16 vCPUs (AMD EPYC)."]}}